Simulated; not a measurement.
{"formula": "Mg2Sb", "space_group": "P4/nmm", "property": "Mössbauer parameters", "of": {"nucleus": "121Sb"}, "method": {"name": "r²SCAN", "program": "dft", "known_error": "In our tests its isomer shifts missed 16 measured ones by 0.5 mm/s on average, and its quadrupole couplings missed 83 measured ones of various elements, three of them Sb's, by 10% in the median."}, "notes": ["The parameters are for atoms at rest. Velocities are for the γ ray of 37.13 keV. The coupling is eQVzz, for the ground level's tabulated quadrupole moment Q of −543 mb (Stone, IAEA, INDC(NDS)-0833, 2021).", "The isomer shift is against InSb, from the density at the nucleus by a straight line that is fitted to the measured shifts of 16 sites. In our tests that line put InSb itself at +0.47 mm/s, and not at zero. How well it ranks similar crystals hasn't been tested.", "Spin–orbit coupling is left out, which can move the gradients at and beside Sb. In our tests it moved some heavy elements' by next to nothing, and Bi's in Bi₂Se₃ by over half."], "caution": "Some of these results are doubtful; see the notes after them.", "structure": {"origin_choice": 2, "cell": {"a": 4.451, "c": 7.244}, "sites": [["Mg", "2a", 0.75, 0.25, 0], ["Mg", "2c", 0.25, 0.25, 0.3308], ["Sb", "2c", 0.25, 0.25, 0.7319]], "relaxed_in": "r²SCAN", "starting_structure": "a calculated one from the Alexandria database"}, "values": {"sites": {"Sb": {"isomer_shift_mm_per_s": 0.38, "quadrupole_coupling_mm_per_s": 0.31, "Vzz_1e21_V_per_m2": -0.71, "asymmetry": 0, "Vzz_axis": "along c (towards a neighbouring Mg)"}}}, "ground_state": {"method": "r²SCAN", "program": "dft", "energy_above_hull_meV_per_atom": 143, "magnetic_order": "none"}, "notes_on_the_results": {"notes": ["At Sb, a coarser mesh of k-points changes the quadrupole coupling by 0.07 mm/s.", "By Löwdin's projections, Sb's valence shell holds 1.84 s and 4.75 p electrons, of which the p orbital along the axis of Vzz holds 1.59 electrons, and the two across it 1.58 each on average. These counts move charge from anions to cations, so they compare only between sites with like neighbours, and to about 0.03 electron. In our tests an imbalance of under 0.2 electron followed the gradient poorly. In a few test crystals an s electron was worth about −19 mm/s of shift, and a p electron +1.", "The remaining notes are on the crystal's structure and ground state.", "Another structure of this formula, one built by analogy in space group I4/mmm, lies 67 meV per atom below the crystal."]}, "run_times": {"this_property": ["r²SCAN single point with electric field gradients (6 atoms, 2,592 k-points): 8 s on 16 vCPUs (Intel Xeon).", "r²SCAN single point with electric field gradients (6 atoms, 1,200 k-points): 20 s on 4 vCPUs (Intel Xeon).", "r²SCAN single point (6 atoms, 640 k-points): 23 s on 4 vCPUs (Intel Xeon).", "Together these used 5.0 vCPU-minutes."]}}